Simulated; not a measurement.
{"formula": "Zn2SnO4", "space_group": "P4_122", "property": "point defect", "of": {"defect": "Cl on O's site", "site": ["O", "8d", 0.0102, 0.2554, 0.7561]}, "method": {"name": "r²SCAN supercell at one k-point, searched from several starting structures in PBEsol, corrected for its size, and set against HSE06's band edges, with the energies of the states that are stable or nearly so from a larger supercell of 280 atoms", "program": "VASP 6.6.1, with our DFT code for the band edges and the permittivity, and pydefect 0.10.1 for the correction", "known_error": "Twenty donors' levels were 0.15 eV from measured ones on average, but the seven deeper than 0.1 eV were 0.4 off and the worst 1.4; formation energies were 0.5 eV off for Schottky and Frenkel pairs, nearly all in halides, and a like calculation of neutral oxygen vacancies was 0.8 eV off; those tests had no larger supercell."}, "notes": ["Only the nearest neighbours are listed, so longer bonds may be left out. An element's sites are numbered in the order in which the structure lists them. HSE06 often makes so wide a gap too narrow, by a few tenths of an eV or, in the widest, by over 2 eV, so levels may lie further from one edge or both than is given, and one just inside the true gap may be missed. The edges' error also passes into the formation energies of charged states, and of those with a shallow or localised carrier.", "The remaining notes are on the crystal's structure and ground state.", "The gap of an oxide of Zn, Cd, In or tetravalent Sn in r²SCAN is often half the real one."], "caution": "Some of these results are doubtful; see the notes after them.", "values": {"host_band_gap_eV": 3.26, "stable_charges": [1, 0], "transition_levels": [{"charges": "+1/0", "above_valence_band_eV": 3.23, "below_conduction_band_eV": 0.03, "kind": "shallow donor"}], "formation_energy_with_fermi_level_at_valence_band_top_eV": {"+1": -1.51, "0": 1.72}, "formation_energy_with_fermi_level_in_mid_gap_eV": 0.12, "growth_for_these_energies": {"favours_the_defect": "most", "chemical_potentials_from_elements_at_0_K_eV": {"Cl": -1.84, "O": -2.8}, "in_equilibrium_with": ["the phases into which the crystal would decompose, in its place", "elemental Sn", "solid ZnCl₂ from the Materials Project"]}}, "structure": {"cell": {"a": 6.133, "c": 8.615}, "sites": [["Zn", "4a", 0, 0.2249, 0], ["Zn", "4c", 0.2538, 0.2538, 0.375], ["Sn", "4b", 0.5, 0.234, 0], ["O", "8d", 0.0102, 0.2554, 0.7561], ["O", "8d", 0.2574, 0.4776, 0.9901]], "relaxed_in": "r²SCAN", "starting_structure": "a calculated one from the Alexandria database"}, "ground_state": {"method": "r²SCAN", "program": "our DFT code", "energy_above_hull_meV_per_atom": 8, "magnetic_order": "none"}, "notes_on_the_results": {"notes": ["Charges from +1 to −1 were calculated, in a supercell of 112 atoms whose images lie 12.2 Å apart. There, at one mean-value k-point, away from Γ, VASP relaxed 24 defect structures with PBEsol, and then, with r²SCAN, the best at each charge that the defect held. A relaxation stops, often at its first step in the second functional, once it is predicted to gain under 4 meV more in the first or 8 meV in the second, and that gain is counted. One that runs out of steps may have up to 50 meV left. The size correction (after Kumagai and Oba) uses a static permittivity of 11.0. Each of two sites of O had its own search through the charges. The numbers here are for the site O1, on which the defect costs least in r²SCAN, to within 0.05 eV, at a charge of +1.", "Aligned by the mean electrostatic potential, HSE06's valence-band top lies 0.96 eV below r²SCAN's, and its conduction-band bottom 0.29 eV above r²SCAN's, whose gap is 2.01 eV with the supercell's settings. These values leave out spin–orbit coupling, which hardly changes the ground state's gap. Unless it is said below, a deep level stays put while those edges move, so its depth changes by that edge's shift.", "With r²SCAN, VASP also relaxed the states that are stable or nearly so in a larger supercell, of 280 atoms whose images lie 16.2 Å apart, and corrected them likewise. That changed their energies by −0.03 eV at +1. The results include those changes, while the structures and any other state's energy are the first cell's. Counting from the valence-band top, the first cell alone gave (+1/0) shallow, about 0.028 eV from the conduction-band bottom by a hydrogen-like model.", "The level (+1/0) is shallow: no deeper state of its electron was found by a search that began in PBEsol, and a hydrogen-like model with a calculated band mass of 0.25 free-electron masses binds it by roughly 0.028 eV.", "At a charge of +1, it has 3 Zn at 2.36 to 2.47 Å and 1 Sn at 2.47 Å, where O had 3 Zn at 1.97 to 2.11 Å and 1 Sn at 2.03 Å, and lies 0.3 Å off the site.", "These energies put the crystal 8 meV per atom above its competing phases of other formulas, which is within the functional's error, so it is taken as level with them, which narrows the chemical potentials' range or fixes them.", "At a charge of −1 the extra electrons spread widely from each of the search's usual starting structures that settled in PBEsol, whose conduction band lies too low. So four distorted starting structures were relaxed again at a k-point where that band lies 0.85 eV higher. None gave a settled structure with those electrons localised in the gap. A DX centre isn't ruled out.", "The levels on the other site are only for information, and are from r²SCAN's energies in the first supercell, counted from HSE06's valence-band top. On O2 it costs 0.47 eV more in mid-gap, and has (+1/0) shallow, about 0.028 eV from the conduction-band bottom by a hydrogen-like model.", "Cl₂ and O₂ are taken as no richer than at 1000 K and 1 bar, and all else is at 0 K. With the Fermi level less than 1.51 eV above the valence-band top its energy is below zero, so it would form until it had pushed the Fermi level back."]}, "run_times": {"this_property": ["Our DFT code, HSE06 single point with band energies (28 atoms, 32 k-points, bands at 2 k-points): 2.3 min on 16 vCPUs (AMD EPYC).", "Our DFT code, r²SCAN single point with band energies (28 atoms, 64 k-points, bands at 4 k-points): 20 s on 4 vCPUs (AMD EPYC).", "Our DFT code, r²SCAN DFPT Γ-point phonons, permittivity and Born charges with their ground state (28 atoms, 54 k-points, further k-points of its own for the field's response): 2.7 min on 16 vCPUs (AMD EPYC).", "pydefect, finite-size charge corrections, 26 runs: 2 to 4 s each on 4 vCPUs (AMD EPYC), summing to 65 s.", "Its runs, timed or not, include those on the perfect crystal, and any on an element, but not those behind its hull of competing phases."]}}